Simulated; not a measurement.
{"formula": "BiFeO3", "space_group": "R3c", "property": "vacancy", "of": {"defect": "O vacancy", "charge": 0}, "method": {"name": "r²SCAN+U (U = 2.5 eV on Fe) supercell, relaxed in a fixed cell", "program": "dft"}, "notes": ["It is in an antiferromagnetic supercell of 80 atoms that repeats every 11.2 Å.", "With a U, the energy of elemental O has a shift that is fitted to measured formation enthalpies.", "In the compound the chemical potential of O is at most its element's, and wherever it is lower, the vacancy costs less by as much.", "Only the neutral defect was calculated, though in a crystal with a gap a charged one may cost less.", "The values leave out spin–orbit coupling.", "The remaining notes are on the crystal's structure and ground state.", "In our tests on oxides, the gap in r²SCAN with a U missed measured ones by 0.5 eV on average, and was about as often too wide as too narrow.", "r²SCAN+U can choose the wrong magnetic order, or give one to a crystal that really has none."], "values": {"formation_energy_with_its_atom_put_in_its_element_eV": 3.84, "element_as": "O₂'s fitted energy", "change_of_net_moment_muB": 2.0}, "structure": {"cell": {"a": 5.586, "c": 13.906}, "sites": [["Bi", "6a", 0, 0, 0], ["Fe", "6a", 0, 0, 0.2207], ["O", "18b", 0.1094, 0.352, 0.2854]], "relaxed_in": "r²SCAN+U (U = 2.5 eV on Fe)", "starting_structure": "a measured one from the Crystallography Open Database"}, "ground_state": {"method": "r²SCAN+U", "program": "dft", "energy_above_hull_meV_per_atom": 4, "magnetic_order": "antiferromagnetic"}, "notes_on_the_results": {"notes": ["Relaxing moves the nearest atoms: 2 Fe by 0.12 Å outwards on average; 1 Bi by 0.20 Å outwards.", "The crystal's gap in r²SCAN+U is 2.58 eV, and the vacancy leaves 1.0 electrons in it, about 0.9 eV above the valence band, and 1.0 electrons in it, about 1.3 eV above the valence band. Further filled levels lie up to about 0.1 eV above the valence band.", "Taken as a simple anion's, the vacancy frees two electrons. A U can hold them on single atoms, so relaxations were started with them on chosen atoms, and with none chosen. In the lowest, they go mainly to 1 Fe at 2.0 Å and 1 Fe at 4.5 Å from the empty site. The moment within those atoms' spheres is 3.3 μB, against 3.9 in the crystal. Of the three starts, one ended in that state. The start on 1 Fe at 2.0 Å and 1 Fe at 2.1 Å ended with them on 1 Fe at 2.0 Å and 1 Fe at 2.1 Å, 0.02 eV higher. The start on 1 Fe at 2.0 Å and 1 Fe at 4.1 Å didn't finish, and might be lower. Other placements may be lower.", "A learned potential (PET-OMat) gave DFT its first guess, and found no other low minimum by pushing the atoms around this vacancy."]}, "run_times": {"this_property": ["The learned potential PET-OMat, relaxations of a supercell with a vacancy (79 atoms, 1 defect position): 78 s on 16 vCPUs (AMD EPYC).", "r²SCAN+U relaxation in a fixed cell, with its SCF unconverged, 3 runs (79 atoms, 9 k-points, spin-polarised): 9.2 to 18 min each on 16 vCPUs, summing to 38 min.", "r²SCAN+U relaxation in a fixed cell, 2 runs (79 atoms, 9 k-points, spin-polarised): 61 min (8 steps) and 83 min (10 steps) on 32 vCPUs (Intel Xeon).", "r²SCAN+U relaxation in a fixed cell (80 atoms, 9 k-points, spin-polarised, 5 steps): 15 min on 16 vCPUs (Intel Xeon).", "r²SCAN+U single point, 2 runs (10 atoms, spin-polarised): 18 s (72 k-points) and 24 s (128 k-points) on 4 vCPUs (AMD EPYC).", "r²SCAN+U single point (79 atoms, 16 k-points, spin-polarised): 12 min on 16 vCPUs (AMD EPYC).", "Together these used 95 vCPU-hours.", "Its runs, timed or not, include those on the perfect crystal, but not any shared ones behind its element's energy."]}}